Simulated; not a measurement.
{"formula": "Y3RuRh2", "space_group": "P4/mmm", "property": "optical response and colour of a metal", "method": {"name": "r²SCAN", "program": "dft", "known_error": "In our tests on 21 metals, its reflectance near 633 nm missed the measured one by 4 percentage points in the median, but by 19 to 28 in copper, TiN and AuAl₂, and in an earlier test by 38 in VN."}, "notes": ["The spectrum is that of independent particles, without local fields or spin–orbit coupling. The free electrons' damping isn't calculated, but taken as 0.1 eV. The transitions between bands are smeared by 0.1 eV, and their lifetimes, which would smooth peaks and dips, are left out.", "A reflectance is a flat surface's at normal incidence, and the colour is that of its mirror reflection in daylight. They and ε are means over polarisations. The film is free-standing and has that mean ε, and the sunlight is AM1.5G. The sphere is far smaller than the wavelength, and a value for a range is a mean over photon energy. The dip is the lowest clear local minimum from 390 to 750 nm, and its place is only rough.", "The lowest plasmon is taken as the first energy at which ε₁ rises through zero with an ε₂ under 2, or under 5 if that zero is sharp. The strongest peak of energy loss can lie far higher. Over 8 eV ε₁ often grazes zero, so the plasmon can be many eV wide, and another zero could have counted. Its energy hasn't been tested against measurement."], "values": {"unscreened_plasma_energy_of_free_electrons_eV": 5.02, "least_unscreened_plasma_energy_over_polarisations_eV": 4.94, "polarisation_of_plasmon_and_onset": "none, as they are those of the mean ε", "lowest_plasmon_eV": 11.4, "interband_onset_eV": null, "reflectance_percent": {"450 nm": 37, "550 nm": 42, "633 nm": 51, "650 nm": 52}, "permittivity_at_633_nm": {"ε1": -3.2, "ε2": 11}, "dip_in_reflectance": {"wavelength_nm": 430, "reflectance_percent": 36}, "interband_ε2": {"0.5 eV": 73, "0.75 eV": 46, "1 eV": 28, "1.25 eV": 17, "1.5 eV": 15, "2 eV": 10, "3 eV": 9.5, "5 eV": 9.6}, "plasmonic_quality_−ε1/ε2_at_633_nm": 0.3, "colour_CIELAB": {"L*": 72, "a*": 4, "b*": 7, "C*": 8}, "sunlight_absorbed_by_an_opaque_piece_percent": 41, "daylight_through_a_10_nm_film_percent": 40, "width_of_hyperbolic_range_eV": 0.0, "absorption_of_a_small_sphere_in_water_um2_per_um3": {"400 to 700 nm": 21, "700 to 1350 nm": 6.5}, "mean_interband_ε2_from_800_to_2500_nm": 32}, "structure": {"cell": {"a": 3.41, "c": 10.202}, "sites": [["Y", "1a", 0, 0, 0], ["Y", "2g", 0, 0, 0.3365], ["Ru", "1d", 0.5, 0.5, 0.5], ["Rh", "2h", 0.5, 0.5, 0.1647]], "relaxed_in": "r²SCAN", "starting_structure": "a calculated one from the Alexandria database"}, "ground_state": {"method": "r²SCAN", "program": "dft", "energy_above_hull_meV_per_atom": 0, "magnetic_order": "none"}, "notes_on_the_results": {"notes": ["The free electrons' plasma energy is 5.02 eV (4.9 across c and 5.2 along c). The mean ε₁ first rises through zero at 2.25 eV, but with an ε₂ of 10 that is too damped to count as a plasmon. The lowest zero that is sharp, or has little loss, is the plasmon at 11.40 eV.", "Up to 8 eV, the mean ε₂ of the transitions between bands has a local peak of 14 at 4.2 eV. It is already over 1 at 0.3 eV, the lowest energy that is looked at, so no onset is given. A clear window, in which it stays under 1 just above the plasmon, is looked for only where the plasmon lies under 5 eV.", "At 633 nm, depending on the polarisation, it reflects 52% across c and 47% along c, a contrast of 5 points.", "The absorption of a small sphere of it in water has no strong, clear peak between 0.5 and 5 eV, but rises to 55 μm² per μm³ by 5 eV. The sphere's plasmon needs ε₁ near −3.5 and a small ε₂.", "From 4.19 eV to 4.42 eV, ε₁ is negative for one polarisation and positive for another. But to count as hyperbolic it has to be larger in size than ε₂ in both, and no such range is 0.05 eV wide. Within that stretch it comes nearest at 4.28 eV, where ε is 1.2 + 13i across c and −0.67 + 13i along c."]}, "run_times": {"this_property": ["r²SCAN single point with independent-particle optics (6 atoms, 486 k-points, 107 bands, k·p interpolation between the k-points): 68 s on 4 vCPUs (AMD EPYC)."]}}